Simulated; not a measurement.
{"material": "Nb₃Pt on H-terminated diamond(001)", "family": "contacts to diamond", "design": {"semiconductor": "diamond", "face": "(001)", "contact": "Nb3Pt", "termination": "H"}, "name": "Nb₃Pt on H-terminated diamond(001)", "semiconductor": "diamond", "semiconductor_face": "(001)", "contact": "Nb3Pt", "contact_structure": "relaxed from COD 1538015", "contact_space_group": "Pm-3n", "spin": "none, so any magnetic order is left out", "terminating_element": "H", "segregated_element": null, "method": "Periodic cells of alternating semiconductor and contact, each with two interfaces and its own orientation of the contact, which takes the strain. The learned potential PET-MAD chose each cell's endings and arrangement. Our DFT code then relaxed all but the semiconductor's middle in r²SCAN (PAW, 480 eV). A barrier joins r²SCAN's Fermi level to the bulk's HSE06 band edges through the electrostatic potential in that middle, with spin–orbit coupling in the valence edge. It and the interface energy are means of the cell's two interfaces. The interface energy is against the bulk semiconductor and the strained contact, whose strain energy is the learned potential's, at the chemical potentials given, which are in the middle of any range that is left free, and against the pure element for any added atoms. That with no reservoir has each cell at the potentials that favour it least, of those that the two crystals allow. A relaxation has settled once its forces are under 0.12 eV/Å and the next step promises under 0.03 eV, or once they are under 0.35 eV/Å and two steps have gained under 0.03 eV.", "check_against_measurements": {"summary": "This method failed its comparison with measurements on such contacts. Against published hole barriers of 38 contacts on bare or terminated diamond, it was 0.62 eV off (root mean square), and 0.31 eV too high on average. The difference between two contacts or terminations was 0.66 eV off, which ties with the 0.67 eV of predicting none. Compounds and interface energies are unchecked. That comparison came before terminated faces were made to keep their order, and a rerun of most of those cases was no better. The calculated gap is 5.30 eV, against a measured 5.47 (as quoted by Baumann and Nemanich, Journal of Applied Physics 83, 2072, 1998). So these values are this method's, and aren't known to be a real contact's.", "properties": {}}, "notes": ["every interface is clean and at 0 K; the search lets the outer 3 to 4 Å of each crystal mix, which for a reactive metal can take up most or all of the contact, as that may be only 11 Å thick", "the search is short and can miss the lowest arrangement, and the barriers have no image lowering or band bending", "the k-mesh is shifted to leave out the zone's centre, so states at a band's very edge aren't sampled; a negative barrier means that the Fermi level lies in the band, and its size is rough", "VASP supplied the band edges' small steps from the k-mesh to the true extrema, and the spin–orbit shift", "each face has one terminating atom for each of its outer atoms, and the search favoured arrangements that keep that layer on it under the contact"], "caution": "Some of these results are doubtful; see the notes after them.", "electron_barrier_eV": 4.65, "hole_barrier_eV": 0.65, "hse06_band_gap_eV": 5.3, "interface_energy_J_per_m2": 2.5, "interface_energy_with_no_reservoir_J_per_m2": 2.74, "values_are": "means over the cells", "cells_without_a_result": 0, "barrier_standard_error_eV": 0.19, "barrier_standard_error_is": "from these cells' scatter", "chemical_potentials_against_the_elements_eV": {"C": 0.0, "Nb": -0.3, "Pt": -0.91}, "cells": [{"contact_face": "(110)", "contact_strains_percent": [3.3, -2.6], "area_angstrom2": 38.0, "formula": "C132H12Nb24Pt10", "electron_barrier_eV": 4.84, "hole_barrier_eV": 0.45, "interface_energy_J_per_m2": 2.38, "k_mesh": [6, 4, 1], "largest_force_eV_per_angstrom": 0.256, "relaxation_settled": true, "thickest_mixed_layer_angstrom": 0.0, "contact_atoms": 34, "contact_atoms_over_3.6_angstrom_from_the_semiconductors": 32, "structure_from_the_learned_potential": {"lattice_angstrom": [[5.035, 0.0, 0.0], [0.0, 7.553, 0.0], [-0.008, 1.229, 39.435]], "species": ["Nb", "Nb", "Nb", "Nb", "Nb", "Nb", "Pt", "Pt", "H", "H", "H", "H", "H", "H", "C", "C", "C", "C", "C", "C", "C", "C", "C", "C", "C", "C", "C", "C", "C", "C", "C", "C", "C", "C", "C", "C", "C", "C", "C", "C", "C", "C", "C", "C", "C", "C", "C", "C", "C", "C", "C", "C", "C", "C", "C", "C", "C", "C", "C", "C", "C", "C", "C", "C", "C", "C", "C", "C", "C", "C", "C", "C", "C", "C", "C", "C", "C", "C", "C", "C", "C", "C", "C", "C", "C", "C", "C", "C", "C", "C", "C", "C", "C", "C", "C", "C", "C", "C", "C", "C", "C", "C", "C", "C", "C", "C", "C", "C", "C", "C", "C", "C", "C", "C", "C", "C", "C", "C", "C", "C", "C", "C", "C", "C", "C", "C", "C", "C", "C", "C", "C", "C", "C", "C", "C", "C", "C", "C", "C", "C", "C", "C", "C", "C", "C", "C", "H", "H", "H", "H", "H", "H", "Pt", "Pt", "Nb", "Nb", "Nb", "Nb", "Nb", "Nb", "Pt", "Pt", "Nb", "Nb", "Nb", "Nb", "Nb", "Nb", "Pt", "Pt", "Nb", "Nb", "Nb", "Nb", "Nb", "Nb", "Pt", "Pt"], "cartesian_positions_angstrom": [[3.807, 0.229, -14.747], [1.292, 6.124, -14.737], [5.069, 3.173, -13.867], [2.551, 3.179, -13.857], [1.296, 0.418, -12.89], [3.828, 5.927, -12.887], [3.809, 1.171, -12.34], [1.318, 5.172, -12.324], [3.807, 3.787, -9.843], [1.237, 3.792, -9.837], [3.811, 1.253, -9.844], [3.79, 6.299, -9.83], [1.24, 6.284, -9.826], [1.252, 1.258, -9.834], [4.224, 3.781, -8.83], [0.81, 3.782, -8.828], [4.23, 6.294, -8.825], [4.234, 1.261, -8.826], [0.815, 1.259, -8.829], [0.808, 6.297, -8.82], [1.167, 2.521, -8.02], [3.869, 5.04, -8.013], [3.871, 7.554, -8.02], [1.166, 5.041, -8.01], [3.873, 2.521, -8.02], [1.174, 7.554, -8.016], [2.519, 2.516, -7.207], [2.517, 5.04, -7.204], [2.523, 7.552, -7.202], [0.002, 2.519, -7.031], [-0.0, 5.036, -7.025], [0.003, 0.003, -7.03], [2.515, 3.779, -6.284], [2.52, 1.262, -6.278], [2.518, 6.298, -6.271], [5.036, 6.297, -6.179], [5.033, 3.775, -6.181], [5.036, 1.26, -6.179], [3.761, 3.778, -5.34], [1.27, 3.777, -5.342], [3.765, 1.264, -5.336], [1.273, 1.263, -5.338], [3.767, 6.296, -5.335], [1.269, 6.295, -5.337], [3.766, 0.004, -4.45], [1.27, 7.554, -4.45], [3.763, 2.522, -4.449], [1.273, 2.521, -4.449], [1.273, 5.035, -4.451], [3.762, 5.036, -4.449], [2.518, 0.0, -3.561], [2.518, 2.518, -3.561], [2.518, 5.036, -3.561], [0.0, 0.0, -3.561], [0.0, 2.518, -3.561], [0.0, 5.036, -3.561], [2.518, 1.259, -2.67], [2.518, 3.777, -2.67], [2.518, 6.294, -2.67], [0.0, 1.259, -2.67], [0.0, 3.777, -2.67], [5.036, 6.294, -2.67], [3.777, 6.294, -1.78], [3.777, 1.259, -1.78], [3.777, 3.777, -1.78], [1.259, 6.294, -1.78], [1.259, 1.259, -1.78], [1.259, 3.777, -1.78], [3.777, 7.553, -0.89], [3.777, 2.518, -0.89], [3.777, 5.036, -0.89], [1.259, 7.553, -0.89], [1.259, 2.518, -0.89], [1.259, 5.036, -0.89], [0.0, 5.036, 0.0], [0.0, 0.0, 0.0], [0.0, 2.518, 0.0], [2.518, 5.036, 0.0], [2.518, 0.0, 0.0], [2.518, 2.518, 0.0], [0.0, 6.294, 0.89], [0.0, 1.259, 0.89], [0.0, 3.777, 0.89], [2.518, 6.294, 0.89], [2.518, 1.259, 0.89], [2.518, 3.777, 0.89], [1.259, 3.777, 1.78], [1.259, 6.294, 1.78], [1.259, 1.259, 1.78], [3.777, 3.777, 1.78], [3.777, 6.294, 1.78], [3.777, 1.259, 1.78], [1.259, 5.036, 2.67], [1.259, 7.553, 2.67], [1.259, 2.518, 2.67], [3.777, 5.036, 2.67], [3.777, 7.553, 2.67], [3.777, 2.518, 2.67], [2.518, 2.518, 3.561], [2.518, 5.036, 3.561], [2.518, 0.0, 3.561], [5.036, 2.518, 3.561], [5.036, 5.036, 3.561], [5.036, 0.0, 3.561], [2.519, 6.295, 4.442], [2.516, 3.776, 4.442], [2.517, 1.26, 4.443], [5.037, 1.258, 4.454], [-0.003, 6.295, 4.454], [5.034, 3.776, 4.454], [3.761, 6.294, 5.34], [1.273, 3.776, 5.338], [1.273, 1.256, 5.34], [1.273, 6.291, 5.336], [3.761, 3.777, 5.338], [3.763, 1.26, 5.338], [1.275, 5.034, 6.23], [1.272, 2.516, 6.227], [1.272, 7.55, 6.229], [3.759, 7.554, 6.228], [3.758, 2.518, 6.227], [3.759, 5.035, 6.229], [-0.002, 5.034, 7.062], [5.032, -0.002, 7.063], [5.032, 2.519, 7.063], [2.517, 5.036, 7.175], [2.517, 7.556, 7.172], [2.515, 2.513, 7.172], [0.0, 6.294, 7.913], [-0.002, 3.776, 7.916], [-0.005, 1.258, 7.913], [2.514, 1.258, 8.104], [2.517, 6.297, 8.098], [2.518, 3.774, 8.098], [1.161, 6.293, 8.907], [3.872, 6.299, 8.908], [3.871, 3.774, 8.91], [1.164, 3.78, 8.907], [1.158, 1.254, 8.908], [3.87, 1.257, 8.91], [4.227, 2.516, 9.718], [0.806, -0.005, 9.722], [4.224, 7.554, 9.725], [0.806, 2.518, 9.708], [0.804, 5.036, 9.716], [4.228, 5.038, 9.709], [1.236, -0.01, 10.73], [3.798, 7.55, 10.733], [1.239, 2.516, 10.714], [1.231, 5.053, 10.724], [3.796, 2.521, 10.733], [3.797, 5.037, 10.717], [1.274, 6.196, 13.248], [3.767, 2.622, 13.267], [3.789, 5.434, 13.802], [1.26, 3.392, 13.819], [2.535, 0.625, 14.792], [5.052, 0.633, 14.796], [1.277, 5.236, 15.659], [3.793, 3.583, 15.663], [3.796, 6.312, 16.568], [1.278, 2.5, 16.568], [3.791, 1.588, 17.43], [1.277, 7.224, 17.428], [5.059, 4.402, 18.37], [2.54, 4.402, 18.369], [3.796, 7.248, 19.278], [1.279, 1.56, 19.285], [3.798, 2.517, 20.178], [1.279, 6.291, 20.178], [3.795, 5.342, 21.075], [1.279, 3.468, 21.078], [5.061, 0.63, 21.991], [2.542, 0.623, 21.99], [3.792, 3.45, 22.928], [1.279, 5.363, 22.933], [3.798, 6.275, 23.791], [1.28, 2.535, 23.794]]}, "structure_relaxed_in_r2scan": {"lattice_angstrom": [[5.035, 0.0, 0.0], [0.0, 7.553, 0.0], [-0.018, 1.225, 39.497]], "species": ["Nb", "Nb", "Nb", "Nb", "Nb", "Nb", "Pt", "Pt", "H", "H", "H", "H", "H", "H", "C", "C", "C", "C", "C", "C", "C", "C", "C", "C", "C", "C", "C", "C", "C", "C", "C", "C", "C", "C", "C", "C", "C", "C", "C", "C", "C", "C", "C", "C", "C", "C", "C", "C", "C", "C", "C", "C", "C", "C", "C", "C", "C", "C", "C", "C", "C", "C", "C", "C", "C", "C", "C", "C", "C", "C", "C", "C", "C", "C", "C", "C", "C", "C", "C", "C", "C", "C", "C", "C", "C", "C", "C", "C", "C", "C", "C", "C", "C", "C", "C", "C", "C", "C", "C", "C", "C", "C", "C", "C", "C", "C", "C", "C", "C", "C", "C", "C", "C", "C", "C", "C", "C", "C", "C", "C", "C", "C", "C", "C", "C", "C", "C", "C", "C", "C", "C", "C", "C", "C", "C", "C", "C", "C", "C", "C", "C", "C", "C", "C", "C", "C", "H", "H", "H", "H", "H", "H", "Pt", "Pt", "Nb", "Nb", "Nb", "Nb", "Nb", "Nb", "Pt", "Pt", "Nb", "Nb", "Nb", "Nb", "Nb", "Nb", "Pt", "Pt", "Nb", "Nb", "Nb", "Nb", "Nb", "Nb", "Pt", "Pt"], "cartesian_positions_angstrom": [[3.811, 0.215, -14.793], [1.297, 6.139, -14.795], [5.076, 3.172, -13.881], [2.558, 3.18, -13.876], [1.296, 0.462, -12.92], [3.827, 5.894, -12.914], [3.808, 1.13, -12.357], [1.315, 5.215, -12.362], [3.802, 3.776, -9.851], [1.236, 3.776, -9.85], [3.797, 1.255, -9.852], [3.795, 6.303, -9.841], [1.244, 6.29, -9.843], [1.24, 1.258, -9.85], [4.225, 3.777, -8.841], [0.811, 3.775, -8.838], [4.228, 6.292, -8.833], [4.227, 1.258, -8.835], [0.81, 1.26, -8.841], [0.811, 6.29, -8.833], [1.172, 2.517, -8.025], [3.868, 5.035, -8.027], [3.867, 7.552, -8.029], [1.172, 5.033, -8.024], [3.868, 2.518, -8.028], [1.169, 7.553, -8.032], [2.52, 2.518, -7.212], [2.52, 5.035, -7.217], [2.517, 7.553, -7.221], [-0.0, 2.517, -7.036], [0.001, 5.031, -7.036], [0.002, -0.001, -7.036], [2.522, 3.781, -6.288], [2.516, 1.256, -6.291], [2.517, 6.296, -6.294], [5.035, 6.29, -6.184], [5.038, 3.774, -6.183], [5.036, 1.258, -6.182], [3.767, 3.774, -5.342], [1.276, 3.776, -5.343], [3.761, 1.258, -5.344], [1.273, 1.261, -5.343], [3.759, 6.294, -5.347], [1.275, 6.298, -5.348], [3.765, -0.002, -4.452], [1.271, 7.553, -4.452], [3.762, 2.515, -4.45], [1.273, 2.518, -4.449], [1.272, 5.039, -4.455], [3.763, 5.036, -4.453], [2.518, 0.0, -3.561], [2.518, 2.518, -3.561], [2.518, 5.036, -3.561], [0.0, 0.0, -3.561], [0.0, 2.518, -3.561], [0.0, 5.036, -3.561], [2.518, 1.259, -2.67], [2.518, 3.777, -2.67], [2.518, 6.294, -2.67], [0.0, 1.259, -2.67], [0.0, 3.777, -2.67], [5.036, 6.294, -2.67], [3.777, 6.294, -1.78], [3.777, 1.259, -1.78], [3.777, 3.777, -1.78], [1.259, 6.294, -1.78], [1.259, 1.259, -1.78], [1.259, 3.777, -1.78], [3.777, 7.553, -0.89], [3.777, 2.518, -0.89], [3.777, 5.036, -0.89], [1.259, 7.553, -0.89], [1.259, 2.518, -0.89], [1.259, 5.036, -0.89], [0.0, 5.036, 0.0], [0.0, 0.0, 0.0], [0.0, 2.518, 0.0], [2.518, 5.036, 0.0], [2.518, 0.0, 0.0], [2.518, 2.518, 0.0], [0.0, 6.294, 0.89], [0.0, 1.259, 0.89], [0.0, 3.777, 0.89], [2.518, 6.294, 0.89], [2.518, 1.259, 0.89], [2.518, 3.777, 0.89], [1.259, 3.777, 1.78], [1.259, 6.294, 1.78], [1.259, 1.259, 1.78], [3.777, 3.777, 1.78], [3.777, 6.294, 1.78], [3.777, 1.259, 1.78], [1.259, 5.036, 2.67], [1.259, 7.553, 2.67], [1.259, 2.518, 2.67], [3.777, 5.036, 2.67], [3.777, 7.553, 2.67], [3.777, 2.518, 2.67], [2.518, 2.518, 3.561], [2.518, 5.036, 3.561], [2.518, 0.0, 3.561], [5.036, 2.518, 3.561], [5.036, 5.036, 3.561], [5.036, 0.0, 3.561], [2.523, 6.294, 4.446], [2.519, 3.777, 4.445], [2.515, 1.259, 4.442], [5.035, 1.258, 4.459], [-0.003, 6.295, 4.459], [5.036, 3.776, 4.457], [3.762, 6.293, 5.349], [1.274, 3.779, 5.34], [1.274, 1.262, 5.342], [1.275, 6.295, 5.341], [3.762, 3.773, 5.342], [3.758, 1.26, 5.339], [1.276, 5.036, 6.235], [1.277, 2.521, 6.232], [1.274, 7.556, 6.233], [3.761, 7.556, 6.232], [3.76, 2.515, 6.232], [3.761, 5.03, 6.233], [-0.0, 5.034, 7.069], [5.034, 0.002, 7.068], [5.036, 2.521, 7.064], [2.52, 5.036, 7.182], [2.519, 7.555, 7.18], [2.519, 2.516, 7.179], [0.001, 6.296, 7.918], [0.001, 3.776, 7.922], [-0.0, 1.263, 7.918], [2.516, 1.258, 8.109], [2.522, 6.296, 8.107], [2.519, 3.776, 8.107], [1.17, 6.296, 8.91], [3.871, 6.298, 8.916], [3.869, 3.775, 8.916], [1.169, 3.775, 8.914], [1.164, 1.258, 8.915], [3.869, 1.261, 8.912], [4.226, 2.517, 9.723], [0.813, -0.002, 9.724], [4.228, 7.559, 9.724], [0.809, 2.518, 9.723], [0.811, 5.037, 9.714], [4.226, 5.036, 9.717], [1.239, -0.002, 10.735], [3.801, 7.558, 10.732], [1.237, 2.516, 10.733], [1.238, 5.046, 10.726], [3.796, 2.518, 10.739], [3.795, 5.03, 10.726], [1.292, 6.142, 13.244], [3.787, 2.672, 13.244], [3.804, 5.464, 13.793], [1.275, 3.345, 13.807], [2.538, 0.624, 14.761], [5.055, 0.628, 14.761], [1.28, 5.218, 15.678], [3.794, 3.59, 15.677], [3.799, 6.329, 16.551], [1.274, 2.474, 16.553], [3.793, 1.576, 17.439], [1.281, 7.23, 17.436], [5.058, 4.397, 18.377], [2.539, 4.404, 18.376], [3.801, 7.25, 19.289], [1.281, 1.548, 19.295], [3.793, 2.513, 20.191], [1.28, 6.289, 20.19], [3.8, 5.328, 21.09], [1.279, 3.475, 21.09], [5.06, 0.642, 22.005], [2.542, 0.607, 22.006], [3.786, 3.451, 22.944], [1.275, 5.352, 22.943], [3.798, 6.251, 23.832], [1.273, 2.553, 23.829]]}}, {"contact_face": "(100)", "contact_strains_percent": [-2.6, -2.6], "area_angstrom2": 25.4, "formula": "C88H8Nb20Pt7", "electron_barrier_eV": 4.46, "hole_barrier_eV": 0.84, "interface_energy_J_per_m2": 2.63, "k_mesh": [6, 6, 1], "largest_force_eV_per_angstrom": 0.3, "relaxation_settled": true, "thickest_mixed_layer_angstrom": 0.0, "contact_atoms": 27, "contact_atoms_over_3.6_angstrom_from_the_semiconductors": 27, "structure_from_the_learned_potential": {"lattice_angstrom": [[5.035, 0.0, 0.0], [0.0, 5.035, 0.0], [1.28, -0.005, 41.544]], "species": ["Pt", "Nb", "Nb", "Nb", "Pt", "Nb", "Nb", "H", "H", "H", "H", "C", "C", "C", "C", "C", "C", "C", "C", "C", "C", "C", "C", "C", "C", "C", "C", "C", "C", "C", "C", "C", "C", "C", "C", "C", "C", "C", "C", "C", "C", "C", "C", "C", "C", "C", "C", "C", "C", "C", "C", "C", "C", "C", "C", "C", "C", "C", "C", "C", "C", "C", "C", "C", "C", "C", "C", "C", "C", "C", "C", "C", "C", "C", "C", "C", "C", "C", "C", "C", "C", "C", "C", "C", "C", "C", "C", "C", "C", "C", "C", "C", "C", "C", "C", "C", "C", "C", "C", "H", "H", "H", "H", "Nb", "Nb", "Pt", "Nb", "Nb", "Nb", "Pt", "Nb", "Pt", "Nb", "Nb", "Nb", "Nb", "Nb", "Pt", "Nb", "Pt", "Nb", "Nb", "Nb"], "cartesian_positions_angstrom": [[4.978, 2.517, -15.993], [3.724, 5.032, -15.974], [1.206, -0.004, -15.974], [2.46, 2.508, -14.498], [2.452, 5.026, -13.497], [4.969, 1.282, -13.425], [4.966, 3.749, -13.418], [2.52, 1.27, -10.726], [5.038, 3.774, -10.719], [0.008, 1.267, -10.719], [2.519, 3.76, -10.725], [2.526, 1.706, -9.722], [2.52, 3.326, -9.719], [5.042, 3.328, -9.707], [5.044, 1.711, -9.707], [3.779, 1.354, -8.904], [3.775, 3.681, -8.905], [1.265, 3.683, -8.901], [1.272, 1.356, -8.905], [3.783, 0.001, -8.095], [1.26, 0.0, -8.094], [3.781, 2.516, -7.914], [1.26, 2.518, -7.914], [5.041, 5.039, -7.166], [2.522, 0.0, -7.172], [5.038, 2.518, -7.057], [2.518, 2.523, -7.064], [5.04, 1.244, -6.222], [2.52, 3.795, -6.224], [5.038, 3.796, -6.222], [2.519, 1.245, -6.232], [1.262, 3.795, -5.338], [3.778, 1.246, -5.338], [1.263, 1.245, -5.338], [3.777, 3.792, -5.333], [1.258, 2.519, -4.455], [3.778, 2.516, -4.453], [3.776, 5.039, -4.443], [1.26, 5.038, -4.44], [2.518, 2.518, -3.561], [2.518, 0.0, -3.561], [0.0, 2.518, -3.561], [0.0, 0.0, -3.561], [2.518, 3.777, -2.67], [2.518, 1.259, -2.67], [0.0, 3.777, -2.67], [0.0, 1.259, -2.67], [3.777, 1.259, -1.78], [3.777, 3.777, -1.78], [1.259, 1.259, -1.78], [1.259, 3.777, -1.78], [3.777, 2.518, -0.89], [3.777, 5.036, -0.89], [1.259, 2.518, -0.89], [1.259, 5.036, -0.89], [0.0, 0.0, 0.0], [0.0, 2.518, 0.0], [2.518, 0.0, 0.0], [2.518, 2.518, 0.0], [0.0, 1.259, 0.89], [0.0, 3.777, 0.89], [2.518, 1.259, 0.89], [2.518, 3.777, 0.89], [1.259, 3.777, 1.78], [1.259, 1.259, 1.78], [3.777, 3.777, 1.78], [3.777, 1.259, 1.78], [1.259, 0.0, 2.67], [1.259, 2.518, 2.67], [3.777, 0.0, 2.67], [3.777, 2.518, 2.67], [2.518, 2.518, 3.561], [2.518, 0.0, 3.561], [5.036, 2.518, 3.561], [5.036, 0.0, 3.561], [5.035, 3.79, 4.45], [2.518, 1.247, 4.45], [2.517, 3.789, 4.45], [5.035, 1.245, 4.45], [1.258, 3.791, 5.339], [3.776, 3.791, 5.34], [1.258, 1.245, 5.339], [3.777, 1.244, 5.341], [3.775, 2.518, 6.181], [1.258, 2.517, 6.174], [3.775, 0.001, 6.286], [1.255, 5.034, 6.279], [0.003, 2.517, 7.03], [2.513, 2.518, 7.029], [5.037, 5.037, 7.209], [2.512, 0.0, 7.206], [2.518, 3.684, 8.02], [-0.004, 1.353, 8.021], [2.518, 1.352, 8.017], [-0.004, 3.684, 8.02], [1.258, 3.325, 8.819], [1.259, 1.712, 8.821], [3.772, 1.708, 8.832], [3.774, 3.328, 8.832], [1.256, 1.276, 9.837], [3.771, 1.276, 9.839], [1.259, 3.769, 9.832], [3.778, 3.77, 9.834], [1.207, 3.753, 12.509], [1.204, 1.288, 12.522], [3.719, 5.025, 12.584], [3.739, 2.511, 13.587], [2.482, 5.028, 15.063], [5.0, 5.029, 15.063], [1.222, 2.515, 15.09], [3.737, 2.512, 16.317], [3.737, 5.029, 17.686], [1.219, 1.261, 17.671], [1.219, 3.769, 17.681], [3.738, 2.509, 18.967], [2.489, 5.029, 20.315], [4.995, 5.029, 20.317], [1.221, 2.512, 20.32], [3.736, 2.511, 21.665], [3.738, 5.029, 22.946], [1.22, 1.259, 22.962], [1.22, 3.767, 22.958], [3.737, 2.51, 24.314]]}, "structure_relaxed_in_r2scan": {"lattice_angstrom": [[5.035, 0.0, 0.0], [0.0, 5.035, 0.0], [1.289, -0.003, 41.535]], "species": ["Pt", "Nb", "Nb", "Nb", "Pt", "Nb", "Nb", "H", "H", "H", "H", "C", "C", "C", "C", "C", "C", "C", "C", "C", "C", "C", "C", "C", "C", "C", "C", "C", "C", "C", "C", "C", "C", "C", "C", "C", "C", "C", "C", "C", "C", "C", "C", "C", "C", "C", "C", "C", "C", "C", "C", "C", "C", "C", "C", "C", "C", "C", "C", "C", "C", "C", "C", "C", "C", "C", "C", "C", "C", "C", "C", "C", "C", "C", "C", "C", "C", "C", "C", "C", "C", "C", "C", "C", "C", "C", "C", "C", "C", "C", "C", "C", "C", "C", "C", "C", "C", "C", "C", "H", "H", "H", "H", "Nb", "Nb", "Pt", "Nb", "Nb", "Nb", "Pt", "Nb", "Pt", "Nb", "Nb", "Nb", "Nb", "Nb", "Pt", "Nb", "Pt", "Nb", "Nb", "Nb"], "cartesian_positions_angstrom": [[4.958, 2.511, -15.938], [3.712, 5.028, -16.026], [1.169, -0.008, -16.023], [2.44, 2.511, -14.464], [2.436, 5.028, -13.542], [4.955, 1.275, -13.418], [4.954, 3.751, -13.414], [2.518, 1.275, -10.721], [5.027, 3.75, -10.728], [0.006, 1.275, -10.722], [2.52, 3.748, -10.723], [2.518, 1.705, -9.716], [2.514, 3.325, -9.715], [5.037, 3.323, -9.709], [5.041, 1.706, -9.704], [3.776, 1.344, -8.908], [3.773, 3.68, -8.908], [1.26, 3.69, -8.903], [1.266, 1.345, -8.903], [3.778, -0.005, -8.095], [1.26, -0.003, -8.098], [3.775, 2.514, -7.907], [1.255, 2.516, -7.911], [5.039, 5.036, -7.172], [2.515, -0.006, -7.169], [5.036, 2.511, -7.06], [2.514, 2.519, -7.06], [5.037, 1.238, -6.222], [2.516, 3.791, -6.223], [5.035, 3.79, -6.227], [2.516, 1.241, -6.228], [1.258, 3.792, -5.336], [3.775, 1.242, -5.342], [1.258, 1.242, -5.334], [3.776, 3.789, -5.338], [1.258, 2.518, -4.451], [3.778, 2.514, -4.452], [3.775, 5.034, -4.443], [1.26, 5.033, -4.44], [2.518, 2.518, -3.561], [2.518, 0.0, -3.561], [0.0, 2.518, -3.561], [0.0, 0.0, -3.561], [2.518, 3.777, -2.67], [2.518, 1.259, -2.67], [0.0, 3.777, -2.67], [0.0, 1.259, -2.67], [3.777, 1.259, -1.78], [3.777, 3.777, -1.78], [1.259, 1.259, -1.78], [1.259, 3.777, -1.78], [3.777, 2.518, -0.89], [3.777, 5.036, -0.89], [1.259, 2.518, -0.89], [1.259, 5.036, -0.89], [0.0, 0.0, 0.0], [0.0, 2.518, 0.0], [2.518, 0.0, 0.0], [2.518, 2.518, 0.0], [0.0, 1.259, 0.89], [0.0, 3.777, 0.89], [2.518, 1.259, 0.89], [2.518, 3.777, 0.89], [1.259, 3.777, 1.78], [1.259, 1.259, 1.78], [3.777, 3.777, 1.78], [3.777, 1.259, 1.78], [1.259, 0.0, 2.67], [1.259, 2.518, 2.67], [3.777, 0.0, 2.67], [3.777, 2.518, 2.67], [2.518, 2.518, 3.561], [2.518, 0.0, 3.561], [5.036, 2.518, 3.561], [5.036, 0.0, 3.561], [5.037, 3.79, 4.452], [2.518, 1.246, 4.449], [2.516, 3.79, 4.45], [5.035, 1.245, 4.451], [1.259, 3.789, 5.339], [3.776, 3.792, 5.34], [1.26, 1.245, 5.337], [3.775, 1.245, 5.336], [3.777, 2.517, 6.179], [1.259, 2.518, 6.175], [3.775, 0.002, 6.286], [1.257, 5.034, 6.282], [0.004, 2.519, 7.025], [2.513, 2.515, 7.024], [5.036, 5.04, 7.21], [2.514, -0.002, 7.208], [2.518, 3.686, 8.018], [-0.002, 1.35, 8.02], [2.516, 1.344, 8.017], [-0.002, 3.691, 8.018], [1.258, 3.33, 8.819], [1.26, 1.708, 8.822], [3.773, 1.707, 8.825], [3.777, 3.33, 8.824], [1.259, 1.279, 9.84], [3.773, 1.286, 9.835], [1.258, 3.771, 9.833], [3.777, 3.757, 9.831], [1.21, 3.754, 12.515], [1.208, 1.278, 12.526], [3.724, 5.029, 12.646], [3.732, 2.512, 13.567], [2.461, 5.025, 15.126], [5.004, 5.025, 15.129], [1.214, 2.51, 15.041], [3.731, 2.512, 16.332], [3.73, 5.03, 17.715], [1.213, 1.26, 17.677], [1.213, 3.77, 17.694], [3.73, 2.512, 18.982], [2.471, 5.034, 20.318], [4.99, 5.034, 20.319], [1.212, 2.514, 20.319], [3.729, 2.512, 21.656], [3.729, 5.029, 22.922], [1.212, 1.257, 22.956], [1.212, 3.766, 22.949], [3.729, 2.51, 24.305]]}}], "notes_on_the_results": {"notes": ["at hole barriers under 0.59 eV the Fermi level is inside r²SCAN's own valence band, whose holes may hold the barrier up", "the search could add or remove atoms at the chemical potentials given, as if from a reservoir, and the interface energy includes what that gained; had the two crystals been their only source, with pure elements left over, the same cells would give 2.74 J/m², or less if those elements reacted in turn"]}, "run_times": ["structure search with the learned potential PET-MAD, 2 runs (123 to 178 atoms): 540 to 1,453 s each on 16 vCPUs (AMD EPYC, Intel Xeon).", "r²SCAN relaxation in our DFT code, 2 runs (123 to 178 atoms): 230 to 637 s each on 16 vCPUs (AMD EPYC, Intel Xeon).", "r²SCAN single point in our DFT code, 2 runs (123 to 178 atoms): 393 to 451 s each on 16 vCPUs (AMD EPYC)."]}